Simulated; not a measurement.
{"formula": "Sr2CaIn2Bi4", "space_group": "C2/m", "property": "electric field gradients and quadrupole couplings", "method": {"name": "r²SCAN+rVV10", "program": "dft", "known_error": "In our tests on 74 crystals, 83 quadrupole couplings of various elements lay typically 10% from the measured ones, and within 25% four times in five, though small ones can be far off."}, "notes": ["The gradients are for atoms at rest. Vzz is the tensor's principal value of largest size. A coupling is the size of eQVzz/h, for the isotope's tabulated quadrupole moment Q (Stone, IAEA, INDC(NDS)-0833, 2021, and for Bi arXiv:2503.19488). A site's number counts its element's sites in the structure's order. The gradients are calculated with harder PAW data than usual, which can change the gradients at elements other than Bi by about a tenth.", "Spin–orbit coupling is left out, which can move the gradients at and beside In and Bi. In our tests it moved some heavy elements' by next to nothing, and Bi's in Bi₂Se₃ by over half."], "caution": "Some of these results are doubtful; see the notes after them.", "structure": {"cell": {"a": 16.843, "b": 4.955, "c": 7.604, "beta": 111.28}, "sites": [["Sr", "4i", 0.1281, 0, 0.5995], ["Ca", "2a", 0, 0, 0], ["In", "4i", 0.3341, 0, 0.0006], ["Bi", "4i", 0.2128, 0, 0.2328], ["Bi", "4i", 0.5087, 0, 0.2824]], "relaxed_in": "r²SCAN+rVV10", "starting_structure": "a calculated one from the Alexandria database"}, "values": {"sites": {"Sr": {"Vzz_1e21_V_per_m2": 1.49, "asymmetry": 0.27, "isotope": "87Sr", "quadrupole_coupling_size_MHz": 11.0, "highest_NQR_line_MHz": 1.82}, "Ca": {"Vzz_1e21_V_per_m2": 1.24, "asymmetry": 0.87, "isotope": "43Ca", "quadrupole_coupling_size_MHz": 1.22, "highest_NQR_line_MHz": 0.241}, "In": {"Vzz_1e21_V_per_m2": 8.4, "asymmetry": 0.84, "isotope": "115In", "quadrupole_coupling_size_MHz": 157, "highest_NQR_line_MHz": 24.6}, "Bi1": {"Vzz_1e21_V_per_m2": -41.3, "asymmetry": 0.41, "Vzz_axis": "at 73° to its shortest bond (to In)", "isotope": "209Bi", "quadrupole_coupling_size_MHz": 422, "highest_NQR_line_MHz": 69.3}, "Bi2": {"Vzz_1e21_V_per_m2": -52.6, "asymmetry": 0.36, "Vzz_axis": "along b", "isotope": "209Bi", "quadrupole_coupling_size_MHz": 537, "highest_NQR_line_MHz": 88.5}}}, "ground_state": {"method": "r²SCAN+rVV10", "program": "dft", "energy_above_hull_meV_per_atom": 31, "magnetic_order": "none"}, "notes_on_the_results": {"notes": ["By Löwdin's projections, Bi1's p orbital along the axis of Vzz holds 1.33 electrons, and the two across it 1.12 each on average; Bi2's p orbital along the axis of Vzz holds 1.40 electrons, and the two across it 1.13 each on average. These counts move charge from anions to cations, so they compare only between sites with like neighbours, and to about 0.03 electron. In our tests such counts followed large changes of a gradient, but not always those of about 10%.", "At Sr, Ca and In, a coarser mesh of k-points may change the gradient by up to a quarter, or by 0.04 × 10²¹ V/m² where it is small.", "Where the asymmetry is near 1, Vzz's sign and axis say little."]}, "run_times": {"this_property": ["r²SCAN+rVV10 single point with electric field gradients, 2 runs (9 atoms, 800 eV cutoff): 55 s (648 k-points) and 1.9 min (1,536 k-points) on 16 vCPUs (AMD EPYC).", "r²SCAN+rVV10 single point (9 atoms, 320 k-points): 23 s on 16 vCPUs (AMD EPYC).", "Together these used 51 vCPU-minutes."]}}